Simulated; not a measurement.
{"formula": "Zr2CoIrSb2", "space_group": "Pm", "property": "band gap under pressure", "method": {"name": "r²SCAN, from cells of slightly less and more volume with the shape and atoms relaxed, at 0 K", "program": "dft", "known_error": "In our tests of r²SCAN on nine mostly stiff crystals without moments, the gap's dE/d ln V was on average 1.0 eV from the measured one and its dE/dP 7 meV per GPa, though a soft crystal's error per GPa can be many times that."}, "notes": ["The slopes leave out spin–orbit coupling, which can change them.", "The remaining notes are on the crystal's structure and ground state.", "r²SCAN puts the magnetic metals Cr, Fe and Co too low in energy beside many of their compounds, so one that has been made can seem unstable, most of all where that element is among its competing phases.", "With spin–orbit coupling a gap in r²SCAN is usually too narrow, so it needn't be nearer the real one than the gap without."], "caution": "Some of these results are doubtful; see the notes after them.", "values": {"gap_slope_with_pressure_meV_per_GPa": 3.0, "gap_slope_with_log_volume_eV": -0.46, "least_direct_gap_slope_with_log_volume_eV": -0.57, "hydrostatic_bulk_modulus_GPa": 153}, "structure": {"cell": {"a": 7.61, "b": 4.386, "c": 14.544, "beta": 99.89}, "sites": [["Zr", "1a", 0, 0, 0], ["Zr", "1a", 0.2426, 0, 0.7509], ["Zr", "1a", 0.4919, 0, 0.5027], ["Zr", "1a", 0.7466, 0, 0.2433], ["Zr", "1b", 0.0054, 0.5, 0.5039], ["Zr", "1b", 0.2457, 0.5, 0.2436], ["Zr", "1b", 0.5006, 0.5, 0.0037], ["Zr", "1b", 0.758, 0.5, 0.7553], ["Co", "1a", 0.1856, 0, 0.5651], ["Co", "1a", 0.6871, 0, 0.0613], ["Co", "1a", 0.939, 0, 0.8159], ["Co", "1b", 0.1857, 0.5, 0.0607], ["Ir", "1a", 0.4341, 0, 0.3103], ["Ir", "1b", 0.4372, 0.5, 0.815], ["Ir", "1b", 0.6871, 0.5, 0.5656], ["Ir", "1b", 0.9358, 0.5, 0.3109], ["Sb", "1a", 0.1236, 0, 0.3795], ["Sb", "1a", 0.371, 0, 0.1189], ["Sb", "1a", 0.6331, 0, 0.8792], ["Sb", "1a", 0.8817, 0, 0.63], ["Sb", "1b", 0.1198, 0.5, 0.8786], ["Sb", "1b", 0.3669, 0.5, 0.6257], ["Sb", "1b", 0.6237, 0.5, 0.3756], ["Sb", "1b", 0.873, 0.5, 0.1188]], "relaxed_in": "r²SCAN", "starting_structure": "a calculated one from the Open Quantum Materials Database"}, "ground_state": {"method": "r²SCAN", "program": "dft", "energy_above_hull_meV_per_atom": 19, "band_gap_eV": 1.13, "band_gap_with_spin_orbit_eV": 1.01, "magnetic_order": "none"}, "notes_on_the_results": {"notes": ["With 2% less and more volume (steps of 0.02 in ln V), and the shape and atoms relaxed, the pressure changes by +3.19 and −2.91 GPa, which is a bulk modulus of 153 GPa. Each 1% of volume changes a by 0.33%, b by 0.33% and c by 0.34%, and the angles too.", "The r²SCAN gap changes by +8 meV when squeezed and by −10 meV when stretched, so dE/d ln V is −0.46 eV and dE/dP is 3.0 meV per GPa.", "The least direct gap changes by +11 meV when squeezed and by −12 meV when stretched, so its dE/d ln V is −0.57 eV and its dE/dP is 3.7 meV per GPa.", "A slope of under 1 eV in the volume is within the method's error, so even its sign is unsure.", "The remaining notes are on the crystal's structure and ground state.", "The ground state's band edges weren't searched for again with spin–orbit coupling, so its gap with that may be too wide.", "Without spin–orbit coupling, a narrow gap in r²SCAN of a compound of Sb, Te, Hg or Tl can be too wide as well as too narrow."]}, "run_times": {"this_property": ["r²SCAN relaxation in a fixed cell, 7 runs (24 atoms, 80 k-points): from 79 s (3 steps) to 2.4 min (4 steps) on 16 vCPUs (Intel Xeon), summing to 14 min.", "r²SCAN single point with band energies, 3 runs (24 atoms, bands at 35 k-points): from 32 s (18 k-points) to 47 s (24 k-points) on 16 vCPUs (Intel Xeon), summing to 1.9 min.", "Together these used 4.2 vCPU-hours."]}}